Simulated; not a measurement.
{"formula": "RbPaPo3", "space_group": "P6_3/mmc", "property": "optical response and colour of a metal", "method": {"name": "r²SCAN+rVV10", "program": "dft", "known_error": "In our tests on 21 metals, its reflectance near 633 nm missed the measured one by 4 percentage points in the median, but by 19 to 28 in copper, TiN and AuAl₂, and in an earlier test by 38 in VN."}, "notes": ["The spectrum is that of independent particles, without local fields or spin–orbit coupling. The free electrons' damping isn't calculated, but taken as 0.1 eV. The transitions between bands are smeared by 0.1 eV, and their lifetimes, which would smooth peaks and dips, are left out.", "A reflectance is a flat surface's at normal incidence, and the colour is that of its mirror reflection in daylight. They and ε are means over polarisations. The film is free-standing and has that mean ε, and the sunlight is AM1.5G. The sphere is far smaller than the wavelength, and a value for a range is a mean over photon energy.", "Correlation, which makes the electrons of a narrow f band heavier, is left out, so the real plasma energies are probably lower. r²SCAN+rVV10 misplaces the f levels of Pa, so the transitions from or to them are unreliable.", "The remaining notes are on the crystal's structure and ground state.", "Nearly all the compounds of Po from which the hull is built are copies of like elements' compounds, so a missing competing phase is likelier than usual.", "Few compounds of Pa have been made, so a missing competing phase is likelier than usual.", "DFT can miss strong correlation in the 5f bands of protactinium, so the real states at the Fermi level may be quite different.", "The ground state's two gaps alone don't show whether spin–orbit coupling has inverted the bands."], "caution": "Some of these results are doubtful; see the notes after them.", "structure": {"cell": {"a": 8.151, "c": 7.515}, "sites": [["Rb", "2c", "1/3", "2/3", 0.25], ["Pa", "2a", 0, 0, 0], ["Po", "6h", 0.8257, 0.6514, 0.25]], "relaxed_in": "r²SCAN+rVV10", "starting_structure": "a guess, made by putting other elements into another crystal's structure, with its cell estimated from like compounds, by learned potentials and a fit to DFT's volumes"}, "values": {"unscreened_plasma_energy_of_free_electrons_eV": null, "polarisation_of_plasmon_and_onset": "none, as they are those of the mean ε", "lowest_plasmon_eV": null, "interband_onset_eV": 0.46, "reflectance_percent": {"450 nm": 28, "550 nm": 28, "633 nm": 33, "650 nm": 35}, "permittivity_at_633_nm": {"ε1": 4.2, "ε2": 8.1}, "interband_ε2": {"0.5 eV": 1.4, "0.75 eV": 3.4, "1 eV": 6.5, "1.25 eV": 4.9, "1.5 eV": 9.3, "2 eV": 7.5, "3 eV": 6.0, "5 eV": 5.8}, "colour_CIELAB": {"L*": 60, "a*": 6, "b*": 1, "C*": 6}, "sunlight_absorbed_by_an_opaque_piece_percent": 68, "daylight_through_a_10_nm_film_percent": 56, "width_of_hyperbolic_range_eV": 0.0, "absorption_of_a_small_sphere_in_water_um2_per_um3": {"400 to 700 nm": 14, "700 to 1350 nm": 4.1}, "mean_interband_ε2_from_800_to_2500_nm": 5.3}, "ground_state": {"method": "r²SCAN+rVV10", "program": "dft", "energy_above_hull_meV_per_atom": 54, "magnetic_order": "none"}, "notes_on_the_results": {"notes": ["In this method it is a semimetal, whose few free carriers depend on how the Fermi level is smeared. Their plasma energy comes out about 0.7 eV (0.7 across c and 0.6 along c), which is too rough to count as a value, and the plasmon gets none either.", "Up to 8 eV, the mean ε₂ of the transitions between bands has local peaks of 10 at 1.8 eV, 7.4 at 3.7 eV and 7.2 at 6.2 eV. It first reaches 1 at 0.46 eV.", "At 633 nm, by axis, ε is 5.8 + 6.2i across c and 0.84 + 12i along c. Depending on the polarisation, it reflects 28% across c and 44% along c, a contrast of 16 points.", "The absorption of a small sphere of it in water has no strong, clear peak between 0.5 and 5 eV, but rises to 43 μm² per μm³ by 5 eV. The sphere's plasmon needs ε₁ near −3.5 and a small ε₂.", "From 6.28 eV to 6.45 eV, ε₁ is negative for one polarisation and positive for another. But to count as hyperbolic it has to be larger in size than ε₂ in both, and no such range is 0.05 eV wide. Within that stretch it comes nearest at 6.31 eV, where ε is 0.27 + 6.5i across c and −0.30 + 7.3i along c.", "The remaining notes are on the crystal's structure and ground state.", "The ground state's bands, in r²SCAN+rVV10, touch or overlap only slightly, and that functional can close a real gap."]}, "run_times": {"this_property": ["r²SCAN+rVV10 single point with independent-particle optics (10 atoms, 162 k-points, 136 empty bands, k·p interpolation between the k-points): 52 min on 4 vCPUs (Intel Xeon)."]}}